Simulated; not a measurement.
{"formula": "C18H13BrSe", "space_group": "P-1", "property": "electric field gradients and quadrupole couplings", "method": {"name": "r²SCAN+rVV10", "program": "dft", "known_error": "In our tests on 74 crystals, 83 quadrupole couplings of various elements lay typically 10% from the measured ones, and within 25% four times in five, though small ones can be far off."}, "notes": ["The gradients are for atoms at rest. Vzz is the tensor's principal value of largest size. A coupling is the size of eQVzz/h, for the isotope's tabulated quadrupole moment Q (Stone, IAEA, INDC(NDS)-0833, 2021). A site's number counts its element's sites in the structure's order.", "Our tests had no ²H. Where water or a CH₃, NH₃ or NH₄ group turns, a measured coupling is an average, and can be far smaller.", "The remaining notes are on the crystal's structure and ground state.", "In a crystal of molecules, the gap in r²SCAN+rVV10 was typically 35 to 45% narrower than by G₀W₀ in our tests."], "caution": "Some of these results are doubtful; see the notes after them.", "structure": {"cell": {"a": 5.562, "b": 10.995, "c": 11.411, "alpha": 98.05, "beta": 95.16, "gamma": 98.34}, "sites": [["C", "2i", 0.0242, 0.2713, 0.0318], ["C", "2i", 0.0355, 0.1963, 0.122], ["C", "2i", 0.0698, 0.8863, 0.7045], ["C", "2i", 0.0917, 0.0311, 0.2759], ["C", "2i", 0.1023, 0.7948, 0.7786], ["C", "2i", 0.1304, 0.642, 0.961], ["C", "2i", 0.1961, 0.2371, 0.9422], ["C", "2i", 0.1995, 0.1115, 0.1007], ["C", "2i", 0.2313, 0.0298, 0.1789], ["C", "2i", 0.2456, 0.6965, 0.7692], ["C", "2i", 0.2599, 0.6262, 0.8608], ["C", "2i", 0.2699, 0.3867, 0.6104], ["C", "2i", 0.2853, 0.6491, 0.277], ["C", "2i", 0.3105, 0.2676, 0.6253], ["C", "2i", 0.3119, 0.1298, 0.988], ["C", "2i", 0.3241, 0.5297, 0.2916], ["C", "2i", 0.4526, 0.488, 0.6532], ["C", "2i", 0.4684, 0.7502, 0.3179], ["H", "2i", 0.1, 0.2071, 0.8527], ["H", "2i", 0.1091, 0.9648, 0.3368], ["H", "2i", 0.0983, 0.4003, 0.5648], ["H", "2i", 0.1536, 0.584, 0.0293], ["H", "2i", 0.1103, 0.6626, 0.2352], ["H", "2i", 0.1703, 0.1884, 0.5904], ["H", "2i", 0.1815, 0.4506, 0.2607], ["H", "2i", 0.2713, 0.0445, 0.9228], ["H", "2i", 0.3355, 0.3164, 0.936], ["H", "2i", 0.3568, 0.9635, 0.1668], ["H", "2i", 0.3734, 0.5539, 0.8545], ["H", "2i", 0.4394, 0.8437, 0.3072], ["H", "2i", 0.5109, 0.1536, 0.0056], ["Se", "2i", 0.4035, 0.6529, 0.6287], ["Br", "2i", 0.2611, 0.908, 0.5758]], "relaxed_in": "r²SCAN+rVV10", "starting_structure": "a measured one from the Crystallography Open Database"}, "values": {"sites": {"C1": {"Vzz_1e21_V_per_m2": 2.8, "asymmetry": 0.46}, "C2": {"Vzz_1e21_V_per_m2": 2.78, "asymmetry": 0.28}, "C3": {"Vzz_1e21_V_per_m2": 3.29, "asymmetry": 0.87}, "C4": {"Vzz_1e21_V_per_m2": 2.49, "asymmetry": 0.17}, "C5": {"Vzz_1e21_V_per_m2": 1.81, "asymmetry": 0.2}, "C6": {"Vzz_1e21_V_per_m2": 2.47, "asymmetry": 0.21}, "C7": {"Vzz_1e21_V_per_m2": 0.89, "asymmetry": 0.55}, "C8": {"Vzz_1e21_V_per_m2": 3.09, "asymmetry": 0.38}, "C9": {"Vzz_1e21_V_per_m2": 2.27, "asymmetry": 0.31}, "C10": {"Vzz_1e21_V_per_m2": -2.14, "asymmetry": 0.26}, "C11": {"Vzz_1e21_V_per_m2": 2.39, "asymmetry": 0.17}, "C12": {"Vzz_1e21_V_per_m2": 3.13, "asymmetry": 0.11}, "C13": {"Vzz_1e21_V_per_m2": 2.95, "asymmetry": 0.15}, "C14": {"Vzz_1e21_V_per_m2": 3.05, "asymmetry": 0.08}, "C15": {"Vzz_1e21_V_per_m2": 0.97, "asymmetry": 0.67}, "C16": {"Vzz_1e21_V_per_m2": 3.1, "asymmetry": 0.09}, "C17": {"Vzz_1e21_V_per_m2": -2.52, "asymmetry": 0.39}, "C18": {"Vzz_1e21_V_per_m2": 3.02, "asymmetry": 0.19}, "H1": {"Vzz_1e21_V_per_m2": 2.78, "asymmetry": 0.03, "isotope": "2H", "quadrupole_coupling_size_MHz": 0.192, "highest_NQR_line_MHz": 0.145}, "H2": {"Vzz_1e21_V_per_m2": 2.88, "asymmetry": 0.08, "isotope": "2H", "quadrupole_coupling_size_MHz": 0.199, "highest_NQR_line_MHz": 0.153}, "H3": {"Vzz_1e21_V_per_m2": 2.8, "asymmetry": 0.06, "isotope": "2H", "quadrupole_coupling_size_MHz": 0.193, "highest_NQR_line_MHz": 0.148}, "H4": {"Vzz_1e21_V_per_m2": 2.87, "asymmetry": 0.07, "isotope": "2H", "quadrupole_coupling_size_MHz": 0.198, "highest_NQR_line_MHz": 0.152}, "H5": {"Vzz_1e21_V_per_m2": 2.89, "asymmetry": 0.06, "isotope": "2H", "quadrupole_coupling_size_MHz": 0.2, "highest_NQR_line_MHz": 0.153}, "H6": {"Vzz_1e21_V_per_m2": 2.87, "asymmetry": 0.05, "isotope": "2H", "quadrupole_coupling_size_MHz": 0.198, "highest_NQR_line_MHz": 0.151}, "H7": {"Vzz_1e21_V_per_m2": 2.86, "asymmetry": 0.06, "isotope": "2H", "quadrupole_coupling_size_MHz": 0.197, "highest_NQR_line_MHz": 0.151}, "H8": {"Vzz_1e21_V_per_m2": 2.74, "asymmetry": 0.02, "isotope": "2H", "quadrupole_coupling_size_MHz": 0.19, "highest_NQR_line_MHz": 0.143}, "H9": {"Vzz_1e21_V_per_m2": 2.76, "asymmetry": 0.03, "isotope": "2H", "quadrupole_coupling_size_MHz": 0.191, "highest_NQR_line_MHz": 0.144}, "H10": {"Vzz_1e21_V_per_m2": 2.91, "asymmetry": 0.08, "isotope": "2H", "quadrupole_coupling_size_MHz": 0.201, "highest_NQR_line_MHz": 0.154}, "H11": {"Vzz_1e21_V_per_m2": 2.86, "asymmetry": 0.08, "isotope": "2H", "quadrupole_coupling_size_MHz": 0.197, "highest_NQR_line_MHz": 0.152}, "H12": {"Vzz_1e21_V_per_m2": 2.9, "asymmetry": 0.05, "isotope": "2H", "quadrupole_coupling_size_MHz": 0.2, "highest_NQR_line_MHz": 0.153}, "H13": {"Vzz_1e21_V_per_m2": 2.74, "asymmetry": 0.02, "isotope": "2H", "quadrupole_coupling_size_MHz": 0.19, "highest_NQR_line_MHz": 0.143}, "Se": {"Vzz_1e21_V_per_m2": -57.9, "asymmetry": 0.57}, "Br": {"Vzz_1e21_V_per_m2": 73.3, "asymmetry": 0.08, "Vzz_axis": "towards a neighbouring C", "isotope": "79Br", "quadrupole_coupling_size_MHz": 547, "highest_NQR_line_MHz": 274}}}, "ground_state": {"method": "r²SCAN+rVV10", "program": "dft", "energy_above_hull_meV_per_atom": 177, "magnetic_order": "none"}, "notes_on_the_results": {"notes": ["By Löwdin's projections, Br's p orbital along the axis of Vzz holds 1.22 electrons, and the two across it 1.93 each on average. These counts move charge from anions to cations, so they compare only between sites with like neighbours, and to about 0.03 electron. In our tests such counts followed large changes of a gradient, but not always those of about 10%.", "Where the asymmetry is near 1, Vzz's sign and axis say little."]}, "run_times": {"this_property": ["r²SCAN+rVV10 single point with electric field gradients (66 atoms, 63 k-points): 33 s on 16 vCPUs (Intel Xeon).", "r²SCAN+rVV10 single point (66 atoms, 63 k-points): 61 s on 16 vCPUs (Intel Xeon).", "Together these used 25 vCPU-minutes."]}}